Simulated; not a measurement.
{"formula": "Gd(NO3)3", "space_group": "P2_1/c", "property": "altermagnetism and spin splitting", "method": {"name": "r²SCAN+rVV10", "program": "dft", "known_error": "Its classing of a given order agreed with a second analysis for all 137 antiferromagnets in our tests, and r²SCAN overstated the largest splitting by 40% in the one metal that we set against photoemission (Yang et al., arXiv:2405.12575)."}, "notes": ["These values belong to the calculated collinear order, which may well not be the real one, and another order would have others.", "The remaining notes are on the crystal's structure and ground state.", "The gap in r²SCAN+rVV10 is typically 20 to 30% too narrow, by our tests.", "r²SCAN+rVV10 can choose the wrong magnetic order, or give one to a crystal that really has none."], "caution": "Some of these results are doubtful; see the notes after them.", "structure": {"cell": {"a": 10.909, "b": 6.173, "c": 9.68, "beta": 93.24}, "sites": [["Gd", "4e", 0.2385, 0.1763, 0.2107], ["N", "4e", 0.006, 0.1132, 0.6698], ["N", "4e", 0.2908, 0.7265, 0.1941], ["N", "4e", 0.3853, 0.2139, 0.9687], ["O", "4e", 0.0458, 0.236, 0.5796], ["O", "4e", 0.0758, 0.0716, 0.7749], ["O", "4e", 0.0988, 0.5367, 0.8442], ["O", "4e", 0.2231, 0.6827, 0.6019], ["O", "4e", 0.2666, 0.2272, 0.9564], ["O", "4e", 0.3159, 0.5309, 0.1862], ["O", "4e", 0.3341, 0.6621, 0.793], ["O", "4e", 0.4311, 0.1544, 0.0824], ["O", "4e", 0.4435, 0.238, 0.3686]], "relaxed_in": "r²SCAN+rVV10", "starting_structure": "a calculated one from the Materials Project"}, "values": {"is_altermagnet": true, "largest_spin_moment_within_a_sphere_μB": 6.89, "wave_type": "d", "mean_splitting_in_the_top_1_eV_of_filled_states_eV": 0.007, "mean_splitting_in_the_bottom_1_eV_of_empty_states_eV": 0.007, "largest_splitting_in_those_filled_states_eV": 0.039, "is_clearly_below_other_sorts_of_order": false, "best_other_order_less_best_altermagnet_meV_per_magnetic_atom": 0.0}, "ground_state": {"method": "r²SCAN+rVV10", "program": "dft", "energy_above_hull_meV_per_atom": 0, "magnetic_order": "antiferromagnetic", "kind_of_order_is_decided_in_this_method": false}, "notes_on_the_results": {"notes": ["In the calculated order, spins are opposed in all of the Gd–Gd pairs at 4.92 Å and in all at 6.13 Å. The real crystal's pattern can be another.", "It is an altermagnet, of d-wave type. No translation or inversion takes one spin's atoms to the other's, but a twofold screw rotation does. So the two spins' bands are split, with a sign that changes across two surfaces through Γ. Of the orders that were searched, the best that isn't an altermagnet lies within 0.5 meV per Gd of it, which is too close to rank. That compares the best order of each sort on the structure and k-points of the search's rougher runs, and so leaves out what each gains by relaxing. An order that alternates from cell to cell is no altermagnet. For each of the 7 distinct ways to double the cell, the one that is most like this order was also run, with no atom moved from this order's own relaxed structure. The lowest of those, which alternates across the (100) planes, lies within 0.5 meV per Gd of it, which is too close to rank. The energy that is given for the best other order counts the lowest of the doubled cells too.", "The splittings leave out spin–orbit coupling, and are between each band and the same band of the other spin at its k-point. A mean splitting is over a mesh of 251 k-points that is skewed to keep off the planes where symmetry allows no splitting. The largest splitting found in the top 1 eV of the filled states is 0.039 eV, between −0.13 and −0.09 eV from the valence top, at a point near k = (0.43, 0.29, −0.4). Bands are paired in order of energy, which understates a splitting where they cross. Here k is in the reciprocal axes of the conventional cell.", "The remaining notes are on the crystal's structure and ground state.", "The magnetic order is undecided, since the lowest states are too close to rank with confidence.", "The gap depends on the order: in r²SCAN+rVV10 and on the same k-points, another state, with a net moment of 3.5 μB per formula unit, has a gap that is 0.05 eV narrower."]}, "run_times": {"this_property": ["r²SCAN+rVV10 single point with band energies (52 atoms, 60 k-points, bands at 125 k-points, spin-polarised): 2.5 min on 16 vCPUs (AMD EPYC).", "r²SCAN+rVV10 single point, 8 runs (spin-polarised): from 26 s (52 atoms, 32 k-points) to 71 s (104 atoms, 16 k-points) on 16 vCPUs (AMD EPYC), summing to 6.3 min.", "Together these used 2.3 vCPU-hours."]}}